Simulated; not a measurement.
{"material": "monolayer antimonene on Ca₂N", "family": "contacts to monolayer semiconductors", "design": {"channel": "antimonene", "contact": "Ca2N", "face": null}, "system": "monolayer antimonene on Ca₂N", "channel": "antimonene", "contact": "Ca₂N", "contact_structure": "rhombohedral", "contact_face": "(0001)", "method": "One unstrained sheet on a slab of the contact, relaxed in r²SCAN+rVV10 by our DFT code, with 0.1 eV of Gaussian smearing, from a structure that the learned potential PET-MAD had chosen and relaxed. The free sheet's HSE06 band edges, with spin–orbit shifts from r²SCAN in VASP, are placed by the electrostatic potential at the sheet's innermost atoms. The values are the cells' weighted mean.", "check_against_measurements": {"summary": "Against published spectra of 18 monolayers on clean conductors (such as those of Bruix et al.), hole barriers were 0.20 eV off (root mean square, and 0.64 at worst), and the change from one channel to another 0.13 eV off, while three monolayer transistors' electron barriers (Xing et al. and Liu et al.) were 0.16 to 0.63 eV under the calculated ones. The change from one contact to another is much less sure: in those spectra it was 0.23 eV off, no better than predicting no change (0.20), and in devices, mostly of thicker flakes that were calculated as one sheet, it was 0.34 eV off against 0.42, a gain that rests on one laboratory's series, with only 5 of 14 large calculated changes measured at half their size or more. One more measured contact gave no result, as its relaxation didn't settle. A later comparison, with one spectrum each of MoSSe, WSSe, PtTe₂, phosphorene, arsenene and PbI₂ (such as that of Sakano et al.), was worse: their hole barriers were 0.38 eV off (0.73 for phosphorene), and a change of channel 0.41 eV, against 0.73 for predicting none. Beyond those, only the dichalcogenides of Mo and W, PtSe₂, InSe and GaSe were compared. The other properties, the metallic compounds and most of the other contacts weren't.", "properties": {"electron barrier": {"bar": "missed, with an error of 0.23 eV in a change of contact in spectra, against 0.20 for predicting no change, though it met the bar in devices and, over all the spectra, for a change of channel", "least_change_taken_as_resolved": "0.45 eV"}, "hole barrier": {"bar": "missed, with an error of 0.23 eV in a change of contact in spectra, against 0.20 for predicting no change, though it met the bar in devices and, over all the spectra, for a change of channel", "least_change_taken_as_resolved": "0.45 eV"}}, "failed": {"a barrier's change between two contacts, against spectra": "an error in a change of 0.23 eV, against a bar of 0.40 and 0.20 for predicting no change, though it beat that against devices"}}, "limits": "This is an ideal, clean and static contact to an undoped sheet, unlike a metal that is evaporated straight onto one. The free sheet's edges are moved rigidly, which leaves out the contact's screening of the gap and the mixing of their states. Barriers read from transistors can be far lower. Only pure Fe, Co and Ni have spin, and no charge density wave is looked for, though a contact's free top layer can relax into one. The sheet can shift one thin slab's work function by up to about 0.3 eV.", "caution": "Some of these results are doubtful; see the notes after them.", "definitions": "The electron barrier is the sheet's conduction edge less the Fermi level, and the hole barrier the Fermi level less its valence edge. The spacing is between the two facing planes of atoms. The work of separation parts the two without letting either relax.", "free_sheet": {"structure": "buckled honeycomb", "lattice_A": [4.071, 4.071], "ionisation_energy_eV": 4.9, "electron_affinity_eV": 3.431}, "values": {"electron_barrier_eV": 0.582, "hole_barrier_eV": 0.888, "work_function_of_slab_underside_eV": 3.574, "vacuum_level_change_on_adding_sheet_eV": 0.153, "rigid_work_of_separation_J_per_m2": 1.753, "spacing_between_outer_planes_A": 2.831}, "cells": [{"contact_thickness": "2 layers", "contact_strains": [0.0027, 0.0027], "area_A2": 100.45, "weight": 1, "values": {"electron_barrier_eV": 0.582, "hole_barrier_eV": 0.888, "work_function_of_slab_underside_eV": 3.574, "vacuum_level_change_on_adding_sheet_eV": 0.153, "rigid_work_of_separation_J_per_m2": 1.753, "spacing_between_outer_planes_A": 2.831}, "largest_force_eV_per_A": 0.022, "structure_from_learned_potential": {"cell_A": [[-2.035, 10.576, 0.0], [-8.141, -7.051, 0.0], [0.0, 0.0, 27.868]], "symbols": ["Sb", "Sb", "Sb", "Sb", "Sb", "Sb", "Sb", "Sb", "Sb", "Sb", "Sb", "Sb", "Sb", "Sb", "Ca", "Ca", "Ca", "Ca", "Ca", "Ca", "Ca", "Ca", "Ca", "N", "N", "N", "N", "N", "N", "N", "N", "N", "Ca", "Ca", "Ca", "Ca", "Ca", "Ca", "Ca", "Ca", "Ca", "Ca", "Ca", "Ca", "Ca", "Ca", "Ca", "Ca", "Ca", "Ca", "N", "N", "N", "N", "N", "N", "N", "N", "N", "Ca", "Ca", "Ca", "Ca", "Ca", "Ca", "Ca", "Ca", "Ca"], "positions_A": [[-8.274, 3.41, 18.266], [-6.114, 4.115, 19.937], [-10.373, 6.755, 18.946], [-8.06, 7.618, 20.348], [-6.04, 6.623, 18.615], [-4.148, 7.935, 20.314], [-8.313, 10.054, 18.876], [-6.181, 11.433, 20.165], [-2.279, 6.509, 18.733], [-0.276, 7.304, 20.592], [-4.168, 10.179, 18.537], [-2.066, 11.244, 20.18], [-6.223, 13.491, 18.246], [-3.714, 15.339, 20.868], [-1.296, 7.077, 15.705], [-4.05, 4.689, 15.702], [-0.712, 3.508, 15.703], [-6.703, 2.327, 15.744], [-3.405, 1.143, 15.695], [0.013, -0.015, 15.709], [-6.092, -1.225, 15.688], [-4.74, 8.191, 15.748], [-7.488, 5.788, 15.741], [-2.708, 3.116, 14.479], [-5.414, 0.726, 14.49], [-2.033, -0.432, 14.498], [-8.132, -1.591, 14.538], [-4.738, -2.79, 14.534], [-3.358, 6.658, 14.546], [-7.484, -5.106, 14.507], [-6.084, 4.289, 14.493], [-8.794, 1.939, 14.485], [-2.019, 5.088, 13.229], [-4.738, 2.718, 13.216], [-1.356, 1.539, 13.22], [-7.439, 0.377, 13.222], [-4.053, -0.83, 13.228], [-2.703, 8.6, 13.233], [-6.777, -3.172, 13.239], [-5.419, 6.249, 13.249], [-8.126, 3.888, 13.23], [-8.82, 1.958, 9.502], [-3.392, 6.659, 9.502], [-8.141, -1.567, 9.502], [-6.106, 4.309, 9.502], [-2.714, 3.134, 9.502], [-7.463, -5.092, 9.502], [-5.428, 0.783, 9.502], [-2.035, -0.392, 9.502], [-4.749, -2.742, 9.502], [-2.035, 5.092, 8.198], [-4.749, 2.742, 8.198], [-1.357, 1.567, 8.198], [-7.463, 0.392, 8.198], [-4.071, -0.783, 8.198], [-2.714, 8.617, 8.198], [-6.784, -3.134, 8.198], [-5.428, 6.267, 8.198], [-8.141, 3.917, 8.198], [-1.357, 7.05, 7.0], [-4.071, 4.7, 7.0], [-0.678, 3.525, 7.0], [-6.784, 2.35, 7.0], [-3.392, 1.175, 7.0], [0.0, 0.0, 7.0], [-6.106, -1.175, 7.0], [-4.749, 8.226, 7.0], [-7.463, 5.875, 7.0]]}, "structure_after_dft": {"cell_A": [[-2.035, 10.576, 0.0], [-8.141, -7.051, 0.0], [0.0, 0.0, 27.868]], "symbols": ["Sb", "Sb", "Sb", "Sb", "Sb", "Sb", "Sb", "Sb", "Sb", "Sb", "Sb", "Sb", "Sb", "Sb", "Ca", "Ca", "Ca", "Ca", "Ca", "Ca", "Ca", "Ca", "Ca", "N", "N", "N", "N", "N", "N", "N", "N", "N", "Ca", "Ca", "Ca", "Ca", "Ca", "Ca", "Ca", "Ca", "Ca", "Ca", "Ca", "Ca", "Ca", "Ca", "Ca", "Ca", "Ca", "Ca", "N", "N", "N", "N", "N", "N", "N", "N", "N", "Ca", "Ca", "Ca", "Ca", "Ca", "Ca", "Ca", "Ca", "Ca"], "positions_A": [[-8.342, 3.836, 18.357], [-5.842, 4.752, 19.232], [-10.695, 7.438, 19.086], [-8.443, 8.525, 20.424], [-6.805, 7.751, 18.293], [-4.81, 8.667, 20.017], [-9.004, 10.998, 19.106], [-7.273, 12.67, 20.621], [-2.888, 6.979, 18.794], [-1.088, 7.889, 20.761], [-3.875, 10.738, 18.388], [-2.049, 11.872, 20.218], [-5.83, 13.078, 18.328], [-4.323, 15.773, 20.891], [-1.28, 6.93, 15.84], [-4.038, 4.553, 15.86], [-0.638, 3.35, 15.783], [-6.676, 2.232, 15.889], [-3.345, 1.013, 15.66], [0.058, -0.128, 15.732], [-6.03, -1.295, 15.773], [-4.704, 8.138, 15.78], [-7.418, 5.726, 15.8], [-2.653, 3.005, 14.552], [-5.388, 0.643, 14.542], [-1.982, -0.551, 14.458], [-8.098, -1.714, 14.654], [-4.689, -2.868, 14.514], [-3.328, 6.531, 14.654], [-7.421, -5.217, 14.527], [-6.041, 4.172, 14.601], [-8.746, 1.803, 14.616], [-1.987, 4.969, 13.36], [-4.711, 2.628, 13.307], [-1.292, 1.438, 13.245], [-7.411, 0.268, 13.341], [-4.028, -0.94, 13.235], [-2.644, 8.457, 13.309], [-6.733, -3.265, 13.311], [-5.361, 6.131, 13.342], [-8.061, 3.768, 13.33], [-8.82, 1.958, 9.507], [-3.392, 6.659, 9.507], [-8.141, -1.567, 9.507], [-6.106, 4.309, 9.507], [-2.714, 3.134, 9.507], [-7.463, -5.092, 9.507], [-5.428, 0.783, 9.507], [-2.035, -0.392, 9.507], [-4.749, -2.742, 9.507], [-2.035, 5.092, 8.189], [-4.749, 2.742, 8.189], [-1.357, 1.567, 8.189], [-7.463, 0.392, 8.189], [-4.071, -0.783, 8.189], [-2.714, 8.617, 8.189], [-6.784, -3.134, 8.189], [-5.428, 6.267, 8.189], [-8.141, 3.917, 8.189], [-1.357, 7.05, 7.014], [-4.071, 4.7, 7.014], [-0.678, 3.525, 7.014], [-6.784, 2.35, 7.014], [-3.392, 1.175, 7.014], [0.0, 0.0, 7.014], [-6.106, -1.175, 7.014], [-4.749, 8.226, 7.014], [-7.463, 5.875, 7.014]]}}], "notes_on_the_results": {"notes": ["the contact's top layer has distorted, by up to 0.13 Å, as in a charge density wave that fits this cell or by the sheet's pull, while the slab's bottom was held flat, so the barriers and the step in the vacuum level include any change that this makes in the contact", "the atoms of the sheet's lowest plane lie from 2.50 to 3.31 Å over the contact's top plane, and the barriers are means over places that differ by up to 0.75 eV", "a bond in the sheet has changed by over 10%, so the barriers only say where the free sheet's edges would lie"]}, "run_times": ["starting structure from the learned potential PET-MAD (68 atoms): 47 s on 16 vCPUs (AMD EPYC).", "r²SCAN+rVV10 relaxation in our DFT code, 2 runs (68 atoms): 455 to 1,384 s each on 16 vCPUs (AMD EPYC).", "r²SCAN+rVV10 single point in our DFT code (68 atoms): 268 s on 60 vCPUs (Intel Xeon).", "r²SCAN+rVV10 single points on the whole and its two parts in our DFT code (68 atoms): 239 s on 16 vCPUs (AMD EPYC)."]}